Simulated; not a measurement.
{"formula": "ScV2Ni9", "space_group": "P4/mmm", "property": "plasma frequency and Fermi velocity", "method": {"name": "r²SCAN", "program": "The DFT code and BoltzTraP2 26.3.1", "known_error": "In our tests on 28 metals, its plasma frequencies missed the measured ones by 13% in the median and were mostly too high, most of all in the magnets Fe and FeSn, at 1.7 and 2.6 times the measured."}, "notes": ["BoltzTraP2 interpolated the bands from 195 irreducible k-points. The sums over the Fermi surface are at 300 K, without spin–orbit coupling. The plasma frequency is Drude's, unscreened. All electrons are taken to have one mean free path λ, which isn't calculated. Correlations that make electrons heavier are left out.", "These are the figures of the magnetic order that is given, and can change much with that order.", "The remaining notes are on the crystal's structure and ground state.", "r²SCAN can give a metal moments that are too large, or that the real one lacks, and can choose the wrong order."], "caution": "The crystal's structure or ground state is in some doubt; see the notes after the results.", "values": {"plasma_frequency_eV": 1.84, "rms_fermi_velocity_1e5_m_per_s": 1.3, "resistivity_times_mean_free_path_1e-16_ohm_m2": 21.6, "lowest_plasma_frequency_eV": 1.17, "highest_plasma_frequency_eV": 2.09, "resistivity_times_mean_free_path_along_best_axis_1e-16_ohm_m2": 16.9, "resistivity_times_mean_free_path_along_worst_axis_1e-16_ohm_m2": 48.8}, "structure": {"cell": {"a": 3.566, "c": 10.742}, "sites": [["Sc", "1a", 0, 0, 0], ["V", "2g", 0, 0, 0.3351], ["Ni", "1c", 0.5, 0.5, 0], ["Ni", "2e", 0, 0.5, 0.5], ["Ni", "2h", 0.5, 0.5, 0.3394], ["Ni", "4i", 0, 0.5, 0.1795]], "relaxed_in": "r²SCAN", "starting_structure": "a calculated one from the Alexandria database"}, "ground_state": {"method": "r²SCAN", "program": "dft", "energy_above_hull_meV_per_atom": 34, "magnetic_order": "antiferromagnetic", "kind_of_order_is_decided_in_this_method": false}, "notes_on_the_results": {"notes": ["The plasma frequency is 2.09 eV in the ab plane and 1.17 along c, with a root mean square of 1.84. On their own k-mesh, these sums have 0.88 states per eV and atom at the Fermi level.", "The resistivity times λ is 16.9 × 10⁻¹⁶ Ω m² in the ab plane and 48.8 along c, with a harmonic mean of 21.6.", "The remaining notes are on the crystal's structure and ground state.", "The magnetic order is undecided, since the lowest states are too close to rank with confidence."]}, "run_times": {"this_property": ["r²SCAN single point with band energies, 7 runs (24 atoms, 300 k-points, spin-polarised): from 44 s (bands at 40 k-points) to 1.8 min (bands at 160 k-points) on 16 vCPUs (AMD EPYC), summing to 9.8 min.", "BoltzTraP2, band interpolation and Boltzmann transport, 3 runs (24 atoms, 32 bands): from 5 s (40 irreducible k-points) to 6 s (195 irreducible k-points) on 4 vCPUs (AMD EPYC), summing to 16 s.", "Together these used 2.6 vCPU-hours."]}}